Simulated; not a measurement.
{"formula": "BaLa5Bi6", "space_group": "C2/m", "property": "plasma frequency and Fermi velocity", "method": {"name": "r²SCAN+rVV10", "program": "The DFT code and BoltzTraP2 26.3.1", "known_error": "In our tests on 28 metals, its plasma frequencies missed the measured ones by 13% in the median and were mostly too high, most of all in the magnets Fe and FeSn, at 1.7 and 2.6 times the measured."}, "notes": ["BoltzTraP2 interpolated the bands from 366 irreducible k-points. The sums over the Fermi surface are at 300 K, without spin–orbit coupling. The plasma frequency is Drude's, unscreened. All electrons are taken to have one mean free path λ, which isn't calculated. Correlations that make electrons heavier are left out."], "structure": {"cell": {"a": 8.209, "b": 14.216, "c": 8.201, "beta": 109.54}, "sites": [["Ba", "2a", 0, 0, 0], ["La", "2d", 0, 0.5, 0.5], ["La", "4g", 0, 0.3322, 0], ["La", "4h", 0, 0.1631, 0.5], ["Bi", "4i", 0.2606, 0, 0.7454], ["Bi", "8j", 0.2412, 0.3274, 0.7427]], "relaxed_in": "r²SCAN+rVV10", "starting_structure": "a calculated one from the Alexandria database"}, "values": {"plasma_frequency_eV": 2.37, "rms_fermi_velocity_1e5_m_per_s": 4.21, "resistivity_times_mean_free_path_1e-16_ohm_m2": 41.4, "lowest_plasma_frequency_eV": 2.35, "highest_plasma_frequency_eV": 2.39, "resistivity_times_mean_free_path_along_best_axis_1e-16_ohm_m2": 40.6, "resistivity_times_mean_free_path_along_worst_axis_1e-16_ohm_m2": 42.4}, "ground_state": {"method": "r²SCAN+rVV10", "program": "dft", "energy_above_hull_meV_per_atom": 47, "magnetic_order": "none"}, "notes_on_the_results": {"notes": ["The plasma frequency is 2.39 eV at 8° from [10−1], 2.36 along b and 2.35 at 8° from [101], with a root mean square of 2.37. On their own k-mesh, these sums have 0.45 states per eV and atom at the Fermi level.", "The resistivity times λ is 40.6 × 10⁻¹⁶ Ω m² at 10° from c, 41.1 at 10° from the normal to the bc plane and 42.4 along b, with a harmonic mean of 41.4.", "The remaining notes are on the crystal's structure and ground state.", "Spin–orbit coupling takes the ground state's density of states at the Fermi level from 0.44 to 0.27 per eV per atom."]}, "run_times": {"this_property": ["r²SCAN+rVV10 single point with band energies, 5 runs (12 atoms, 5×5×5 k-mesh): from 22 s (bands at 63 k-points) to 47 s (bands at 320 k-points) on 16 vCPUs (AMD EPYC), summing to 3.0 min.", "BoltzTraP2, band interpolation and Boltzmann transport, 3 runs (12 atoms): from 3 s (7 bands, 63 irreducible k-points) to 4 s (6 bands, 366 irreducible k-points) on 4 vCPUs (AMD EPYC), summing to 11 s.", "Together these used 50 vCPU-minutes."]}}